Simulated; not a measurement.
{"title": "an adsorbed CuBr taking Br from the terrace, and leaving as CuBr₂, on Cu(111) with 1 Br on the cell's terrace", "sort": "a metal adatom's uptake of a ligand, and its desorption", "process": "chemical etching, by neutral molecules or atoms in a vacuum, with no ions, light or solvent", "equation": "*CuBr + *Br → CuBr₂(g)", "notation": "A star marks an atom or group that is bound to the metal, and (g) one molecule in the gas. The adatom is written with every ligand that touches it, whether or not that also touches the terrace.", "surface": "Cu(111), with one Cu adatom as *CuBr, and 1 further Br on the terrace in each cell (1.1 per nm²). A learned potential relaxed 240 arrangements, and DFT 3 of the lowest that have just those ligands on the adatom, a further Br near it and a whole terrace. The lowest that kept those ligands and the terrace in DFT is used, and another form may be lower.", "series": [{"series": "A metal's adatom takes a ligand from the terrace and desorbs (the element that it takes: Br; the atoms of that element that it already has: 1; its other ligands, which are O atoms: 0; the atoms of that element on the cell's terrace: 1)", "what_changes": "the metal and its face", "here": "Cu on Cu(111)"}, {"series": "A metal's adatom takes a ligand from the terrace and desorbs (the metal and its face: Cu on Cu(111); the atoms of that element that it already has: 1; its other ligands, which are O atoms: 0; the atoms of that element on the cell's terrace: 1)", "what_changes": "the element that it takes", "here": "Br"}, {"series": "A metal's adatom takes a ligand from the terrace and desorbs (the metal and its face: Cu on Cu(111); the element that it takes: Br; its other ligands, which are O atoms: 0; the atoms of that element on the cell's terrace: 1)", "what_changes": "the atoms of that element that it already has", "here": 1}, {"series": "A metal's adatom takes a ligand from the terrace and desorbs (the metal and its face: Cu on Cu(111); the element that it takes: Br; the atoms of that element that it already has: 1; its other ligands, which are O atoms: 0)", "what_changes": "the atoms of that element on the cell's terrace", "here": 1}], "method": {"slab": "The slab was cut from the bulk crystal, with 4 atomic layers. The lowest 2 are held at the bulk's places. For this record DFT relaxed all but the 32 held atoms of the slab's 67 (Cu₆₅Br₂), in a periodic cell of 10.07 by 10.07 Å at 120° (0.88 nm²) that is 22.5 Å high.", "dft": "Plane-wave PAW DFT, with a cutoff of 510 eV (around which the plane waves fade out), a 4×4 mesh of k-points shifted from Γ by 0.5 and 0.5 of a step, Gaussian smearing of 0.2 eV and a dipole correction. Each gas is one molecule in a box, at the same cutoff. Structures were converged on r²SCAN+rVV10's own forces, to 0.03 eV/Å unless a doubt says otherwise, by our optimiser, in which a learned potential only chooses the next point. Each energy is then a single point with a search for lower electronic states, magnetic ones included. The values in rev-vdW-DF2 and RPBE are such single points on r²SCAN+rVV10's structures, and not those methods' own minima or saddles. RPBE has no dispersion term, so can put a state that dispersion binds, as it does a large adsorbed molecule, far too high.", "search": "Paths were searched with the potential PET-MAD (PET-MAD-S 1.6, learned from r²SCAN without spin), with D3(BJ) added. From 2 choices of reacting atoms it relaxed 97 poses with the bonds half made, tried to climb from 6 of them to saddles, and drove the bonds from 10 other starts, and found 10 paths, repeats included. The choices were of these sorts: with Br pulled along the terrace; with Br pulled off the terrace. 3 of the lowest paths were then tried in DFT. The record gives the lowest, preferring those without side reactions. Each saddle has a negative curvature in DFT, and was followed down on both sides. A lower path, or another reaction altogether, may exist. Beside those counts, a second search from 26 new starts, with another learned potential, offered DFT one further path. The path leaves out a move of over 1 Å on the terrace. So a learned potential tried 266 hops, turns and uptakes, in search of a whole route, with any minima that the terrace's symmetry or an exchange of like atoms relates taken as one. DFT sized 1 route, by a few steps of relaxation at new minima, and across the proposed modes of new saddles.", "zero_point_terms": "They are harmonic, from the vibrations of 9 atoms at and around the reacting bonds, with all the others held.", "warnings": "The optimiser's points go through the program's interface for dynamics, which can warn of a trajectory's energy whenever the search jumps to an unrelated structure. A real change of electronic state at a given structure shows against its single point, and is then listed as a doubt."}, "known_errors": ["This sort of step hasn't been checked against measurements. In a related check of 14 measured bonds of H, O, Cl and I atoms to metals, r²SCAN+rVV10 overbound by a mean 12% (28% in the four with a halogen), where RPBE erred by 5%.", "In 25 such steps whose site and path were searched again, from other seeds and harder, the barrier moved by a mean 0.09 eV (16%). It fell by 0.1 to 0.2 eV in four, and rose by 0.1 to 0.5 eV in six. ", "Energies are electronic ones, extrapolated to no smearing, with no zero-point, thermal or entropy terms and no spin–orbit coupling. They hold for this slab and coverage, and the slab's size wasn't varied for this case.", "The adatom stands for one that a step edge, an ion or earlier etching has supplied, and the cost of making it isn't included. Real metals often etch through a thicker reacted layer, or as dimers and trimers, which weren't calculated."], "doubts": ["The leaving molecule has an open shell, for which semilocal DFT without spin–orbit coupling is less sure. That bears only on the energies to the gas."], "reacting_bonds": {"mechanism_searched": "The adatom binds one more Br, which may also stay bound to the terrace. The path ends at the adsorbed CuBr₂, if that has a minimum, and the desorption is then given only as an energy.", "bonds_to_form": ["Cu65–Br67"], "bonds_free_to_break_or_stay": ["Cu56–Br67", "Cu55–Br67", "Cu60–Br67"]}, "outcome": "One saddle was found on the path. The step's largest rise is from the path's end to the products apart. The barrier counts from before a move of 2.1 Å to the path's start, whose own saddle wasn't located. At the path's end the new ligand is on 1 terrace atom.", "values": [{"quantity": "barrier", "definition": "The energy of the saddle less that of the surface before the step. The path itself starts 0.09 eV above the latter, and no saddle between those two was converged.", "eV": {"r²SCAN+rVV10": 0.11, "rev-vdW-DF2": 0.1, "RPBE": 0.08}, "agreement": "The slab's 2 methods with dispersion span 0.01 eV, or 9% of r²SCAN+rVV10's value.", "zero_point_term_to_add_eV": {"r²SCAN+rVV10": -0.01}}, {"quantity": "reverse barrier", "definition": "The energy of the saddle less that of the path's end.", "eV": {"r²SCAN+rVV10": 0.15, "rev-vdW-DF2": 0.17, "RPBE": 0.22}, "agreement": "The slab's 2 methods with dispersion span 0.02 eV, or 13% of r²SCAN+rVV10's value.", "zero_point_term_to_add_eV": {"r²SCAN+rVV10": 0.0}}, {"quantity": "largest rise", "definition": "Each method's own largest rise from one state to a later one, between the reactants and the products, among the states that it calculated. In r²SCAN+rVV10 it's from the path's end to the products apart.", "eV": {"r²SCAN+rVV10": 3.51, "rev-vdW-DF2": 2.96, "RPBE": 1.8}, "agreement": "The slab's 2 methods with dispersion span 0.55 eV, or 16% of r²SCAN+rVV10's value.", "zero_point_term_to_add_eV": {"r²SCAN+rVV10": -0.01}}, {"quantity": "reaction energy", "definition": "The energy of the products apart less that of the surface before the step. It's negative where the step releases energy. The surface after was relaxed from this path's end, and may not be in its lowest form.", "eV": {"r²SCAN+rVV10": 3.47, "rev-vdW-DF2": 2.9, "RPBE": 1.66}, "agreement": "The slab's 2 methods with dispersion agree on the sign, and span 0.57 eV, or 16% of r²SCAN+rVV10's value. RPBE, without dispersion, has the same sign as r²SCAN+rVV10.", "zero_point_term_to_add_eV": {"r²SCAN+rVV10": -0.02}}, {"quantity": "reaction energy before anything leaves", "definition": "The energy of the path's end less that of the surface before the step. The path's end may not be the adsorbed product's lowest form.", "eV": {"r²SCAN+rVV10": -0.04, "rev-vdW-DF2": -0.07, "RPBE": -0.14}, "agreement": "The slab's 2 methods with dispersion agree on the sign, and span 0.03 eV. RPBE, without dispersion, has the same sign as r²SCAN+rVV10.", "zero_point_term_to_add_eV": {"r²SCAN+rVV10": -0.01}}, {"quantity": "desorption energy of what leaves", "definition": "The energy of the products apart less that of the path's end. It includes the surface's relaxation afterwards, and no barrier to it was searched for. The path's end may not be the adsorbed product's lowest form.", "eV": {"r²SCAN+rVV10": 3.51, "rev-vdW-DF2": 2.96, "RPBE": 1.8}, "agreement": "The slab's 2 methods with dispersion agree on the sign, and span 0.55 eV, or 16% of r²SCAN+rVV10's value. RPBE, without dispersion, has the same sign as r²SCAN+rVV10.", "zero_point_term_to_add_eV": {"r²SCAN+rVV10": -0.01}}], "rate_constants": {"about": "log₁₀ of rates in s⁻¹ over one saddle at one site, by harmonic transition-state theory. Each takes its method's energies, and r²SCAN+rVV10's quantum vibrations of the atoms that the zero-point terms cover, with those under 50 cm⁻¹ raised to that. The spread is that of the methods with dispersion. It isn't the whole error, since tunnelling, other paths, anharmonic motion and the other atoms' entropy are left out. None is given where a barrier is too low for the theory, or from a molecule that the method binds by under 3kT. They haven't been checked against measurements, and aren't rates of growth or etching.", "tables": [{"of": "From the surface before the step over the saddle. The products lie above this saddle, so the whole step can be far slower.", "rates": [{"celsius": 25, "log10_per_second": {"r²SCAN+rVV10": 10.6, "rev-vdW-DF2": 10.8, "RPBE": 11.1}, "spread_in_decades": 0.2}, {"celsius": 250, "log10_per_second": {"r²SCAN+rVV10": 11.4, "rev-vdW-DF2": 11.5, "RPBE": 11.7}, "spread_in_decades": 0.1}, {"celsius": 600, "log10_per_second": {"r²SCAN+rVV10": 11.8, "rev-vdW-DF2": 11.9, "RPBE": 12.0}, "spread_in_decades": 0.1}]}, {"of": "Backwards from the path's end over the saddle.", "rates": [{"celsius": 25, "log10_per_second": {"r²SCAN+rVV10": 10.0, "rev-vdW-DF2": 9.6, "RPBE": 8.8}, "spread_in_decades": 0.4}, {"celsius": 250, "log10_per_second": {"r²SCAN+rVV10": 11.1, "rev-vdW-DF2": 10.9, "RPBE": 10.4}, "spread_in_decades": 0.2}, {"celsius": 600, "log10_per_second": {"r²SCAN+rVV10": 11.7, "rev-vdW-DF2": 11.5, "RPBE": 11.3}, "spread_in_decades": 0.2}]}]}, "notes": ["A separate search found no form of the adsorbed product that lies more than 0.05 eV below the path's end in r²SCAN+rVV10.", "rev-vdW-DF2's values are less sure, since the program warned of the leaving gas (fractionally occupied shell)."], "states": {"about": "All of these are r²SCAN+rVV10's, unless a key names another method. An atom's number is its place in the cell, and a bonded neighbour is any atom within about 1.3 times the sum of the covalent radii, which at a saddle can be a mere contact. Energies count from the surface before the step, with any arriving gas far away. An imaginary wavenumber is from DFT's curvature along a direction that the optimiser's model gave, so its size is a lower limit. Atoms' moments are Hirshfeld's. Where a molecule has no bound empty level, its LUMO is a state of its box. A d band's centre is taken from 10 eV below the Fermi level to 5 eV above. The dipole is the whole cell's, and is positive where its positive end is on top.", "in_order": [{"state": "the surface before the step", "is": "a minimum", "energy_eV": 0.0, "lengths_Å": {"Cu65–Br67": 4.51, "Cu56–Br67": 2.52, "Cu55–Br67": 2.48, "Cu60–Br67": 2.49}, "bonded_neighbours_Å": {"Cu55": "9 Cu at 2.47 to 2.59, Br67 2.48", "Cu56": "9 Cu at 2.46 to 2.61, Br67 2.52", "Cu60": "9 Cu at 2.48 to 2.61, Br67 2.49", "Cu65": "Br66 2.34, Cu53 2.35, Cu49 2.35, Cu52 2.41", "Br67": "Cu55 2.48, Cu60 2.49, Cu56 2.52"}, "bader_charges_e": {"Cu55": 0.11, "Cu56": 0.12, "Cu60": 0.11, "Cu65": 0.24, "Br67": -0.45}, "work_function_eV": 4.98, "d_band_centres_from_the_fermi_level_eV": {"Cu55": -2.78, "Cu56": -2.74, "Cu60": -2.79, "Cu65": -2.25}, "dipole_e_Å": -0.01}, {"state": "the path's start", "is": "a minimum", "energy_eV": 0.09, "lengths_Å": {"Cu65–Br67": 3.64, "Cu56–Br67": 2.57, "Cu55–Br67": 2.48, "Cu60–Br67": 2.48}, "other_bonds_since_the_reactants": "Cu49–Br66 and Cu56–Cu65 formed, and Cu49–Cu65 and Cu54–Br66 parted"}, {"state": "the saddle", "is": "a saddle", "energy_eV": 0.11, "lengths_Å": {"Cu65–Br67": 3.09, "Cu56–Br67": 2.52, "Cu55–Br67": 2.56, "Cu60–Br67": 2.56}, "angles_deg": {"Cu56–Br67–Cu65": 50, "Cu55–Br67–Cu65": 104, "Cu60–Br67–Cu65": 104}, "imaginary_wavenumber_per_cm": 43, "bonded_neighbours_Å": {"Cu55": "9 Cu at 2.49 to 2.58, Br67 2.56", "Cu56": "10 Cu at 2.43 to 2.58, Br67 2.52", "Cu60": "9 Cu at 2.49 to 2.58, Br67 2.56", "Cu65": "Br66 2.32, Cu52 2.37, Cu53 2.37, Cu56 2.43", "Br67": "Cu56 2.52, Cu55 2.56, Cu60 2.56"}, "bader_charges_e": {"Cu55": 0.09, "Cu56": 0.07, "Cu60": 0.09, "Cu65": 0.32, "Br67": -0.46}, "work_function_eV": 4.97, "dipole_e_Å": -0.01, "other_bonds_since_the_reactants": "Cu49–Br66 formed, and Cu49–Cu65 and Cu54–Br66 parted"}, {"state": "the path's end", "is": "a minimum", "energy_eV": -0.04, "lengths_Å": {"Cu65–Br67": 2.33, "Cu56–Br67": 2.51, "Cu55–Br67": 3.15, "Cu60–Br67": 3.14}, "bonded_neighbours_Å": {"Cu55": "9 Cu at 2.49 to 2.55", "Cu56": "Br67 2.51, 10 Cu at 2.52 to 2.55", "Cu60": "9 Cu at 2.49 to 2.55", "Cu65": "Br66 2.29, Br67 2.33, Cu52 2.48, Cu53 2.48, Cu56 2.53", "Br67": "Cu65 2.33, Cu56 2.51"}, "bader_charges_e": {"Cu55": 0.02, "Cu56": 0.08, "Cu60": 0.03, "Cu65": 0.42, "Br67": -0.45}, "work_function_eV": 4.98, "dipole_e_Å": -0.02, "other_bonds_since_the_reactants": "Cu49–Br66 and Cu56–Cu65 formed, and Cu49–Cu65 and Cu54–Br66 parted"}, {"state": "the surface after the step", "is": "a minimum", "bonded_neighbours_Å": {"Cu55": "9 Cu at 2.50 to 2.52", "Cu56": "9 Cu at 2.50 to 2.52", "Cu60": "9 Cu at 2.50 to 2.52"}, "bader_charges_e": {"Cu55": -0.03, "Cu56": -0.03, "Cu60": -0.03}, "work_function_eV": 4.93, "dipole_e_Å": 0.0}, {"state": "the leaving gas", "is": "a molecule of CuBr₂", "lengths_Å": {"Cu65–Br67": 2.17}, "bonded_neighbours_Å": {"Cu65": "Br66 2.17, Br67 2.17", "Br67": "Cu65 2.17"}, "bader_charges_e": {"Cu65": 0.71, "Br67": -0.36}, "moments_muB": {"molecule": -1.0, "Cu65": -0.43, "Br66": -0.29, "Br67": -0.29}, "homo_lumo_gap_eV": {"r²SCAN+rVV10": 0.33}}]}, "structures": {"about": "Positions in Å of the reacting groups and the atoms that hold them, with the vacuum along +z. The minima and saddles are r²SCAN+rVV10's. The slab is periodic in its plane, so two bonded atoms may be printed a cell apart.", "the path's start": "Cu49 0.00 5.81 12.27; Cu52 1.23 3.57 12.05; Cu53 2.56 5.87 12.05; Cu55 5.02 1.42 12.18; Cu56 3.69 3.68 12.30; Cu60 6.31 3.66 12.18; Cu65 2.03 4.64 13.96; Br66 0.15 5.72 14.78; Br67 5.17 2.83 14.21", "the saddle": "Cu49 0.00 5.82 12.27; Cu52 1.23 3.59 12.07; Cu53 2.54 5.86 12.07; Cu55 5.03 1.43 12.19; Cu56 3.73 3.66 12.18; Cu60 6.31 3.65 12.19; Cu65 2.32 4.47 13.98; Br66 0.43 5.58 14.75; Br67 4.99 2.93 14.25", "the path's end": "Cu49 -0.01 5.82 12.24; Cu52 1.24 3.61 12.10; Cu53 2.53 5.85 12.10; Cu55 5.03 1.44 12.14; Cu56 3.77 3.64 12.17; Cu60 6.30 3.64 12.14; Cu65 2.39 4.44 14.13; Br66 0.45 5.53 14.67; Br67 4.37 3.31 14.59"}, "run_times": ["search for an adatom's site with the learned potential PET-MAD and D3(BJ), 2 runs (67 atoms): 336 to 344 s each on 16 vCPUs (AMD EPYC).", "r²SCAN+rVV10 relaxation, with the learned potential PET-MAD choosing the steps, 9 runs (64 to 67 atoms): 73 to 857 s each on 16 vCPUs (AMD EPYC, Intel Xeon, Intel Xeon Platinum 8488C).", "r²SCAN+rVV10 single point, with a search for lower electronic states, 11 runs (64 to 67 atoms): 470 to 1,043 s each on 16 vCPUs (AMD EPYC, Intel Xeon).", "r²SCAN+rVV10 relaxations of a molecule in the DFT code, from several shapes and spins (3 atoms): 706 s on 8 vCPUs (AMD EPYC).", "search for the step's paths with the learned potential PET-MAD and D3(BJ) (67 atoms): 701 s on 16 vCPUs (AMD EPYC).", "starts for a second search with the learned potential PET-MAD and D3(BJ) (67 atoms): 359 s on 8 vCPUs (AMD EPYC).", "searches for saddles and their ends with a learned potential, and not DFT, 6 runs (67 atoms): 16 to 64 s each on one shared H100.", "single points on a second search's paths with the learned potential PET-MAD and D3(BJ) (67 atoms): 32 s on 4 vCPUs (AMD EPYC).", "r²SCAN+rVV10 search for saddles and their ends in the DFT code, with the learned potential PET-MAD choosing the steps (67 atoms): 2,694 s on 16 vCPUs (Intel Xeon).", "r²SCAN+rVV10 relaxation of a molecule in the DFT code, with the learned potential PET-MAD choosing the steps, 2 runs (3 atoms): 69 to 113 s each on 8 vCPUs (AMD EPYC, Intel Xeon).", "r²SCAN+rVV10 single point of a molecule in the DFT code, with a search for lower electronic states, 2 runs (3 atoms): 22 to 54 s each on 8 vCPUs (AMD EPYC, Intel Xeon).", "rev-vdW-DF2 single point of a molecule in the DFT code, with a search for lower electronic states (3 atoms): 35 s on 8 vCPUs (AMD EPYC).", "RPBE single point of a molecule in the DFT code, with a search for lower electronic states (3 atoms): 25 s on 8 vCPUs (AMD EPYC).", "rev-vdW-DF2 single point, with a search for lower electronic states, 2 runs (67 atoms): 355 to 454 s each on 16 vCPUs (AMD EPYC, Intel Xeon).", "RPBE single point, with a search for lower electronic states, 2 runs (67 atoms): 191 to 204 s each on 16 vCPUs (AMD EPYC).", "rev-vdW-DF2 single points on 3 structures in the DFT code, with a search for lower electronic states (67 atoms): 1,013 s on 16 vCPUs (AMD EPYC).", "RPBE single points on 3 structures in the DFT code, with a search for lower electronic states (67 atoms): 611 s on 16 vCPUs (AMD EPYC).", "r²SCAN+rVV10 force constants by finite differences in the DFT code, 4 runs (64 to 67 atoms): 985 to 1,768 s each on 16 vCPUs (AMD EPYC, Intel Xeon).", "r²SCAN+rVV10 force constants by finite differences in the DFT code (3 atoms): 84 s on 8 vCPUs (AMD EPYC).", "relaxations with a learned potential, and not DFT (67 atoms): 1 s on one shared H100.", "r²SCAN+rVV10 rough relaxation of a proposed saddle across its mode in the DFT code, with the learned potential PET-MAD choosing the steps, 4 runs (67 atoms): 120 to 250 s each on 16 vCPUs (Intel Xeon 6975P-C, Intel Xeon Platinum 8488C).", "r²SCAN+rVV10 rough relaxation of a proposed minimum in the DFT code, with the learned potential PET-MAD choosing the steps, 3 runs (67 atoms): 176 to 274 s each on 16 vCPUs (Intel Xeon 6975P-C, Intel Xeon Platinum 8259CL, Intel Xeon Platinum 8488C)."]}